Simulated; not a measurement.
{"formula": "CsCoRhF6", "space_group": "Imma", "property": "effective masses", "method": {"name": "r²SCAN+U without spin–orbit coupling or phonons, as the bare bands' conductivity masses, averaged over each edge's carriers at 300 K", "program": "The DFT code and BoltzTraP2 26.3.1"}, "notes": ["A carrier's mass is the harmonic mean over directions.", "The distance to the next band is the least at one k-point, among the states within 0.1 eV of the edge.", "The moments are held in their order, which a real crystal may have lost at 300 K. Another order, even of nearly the same energy, can halve or double a heavy mass.", "Values are capped at 50 mₑ. A heavier mass is only rough, and the interpolation's noise can make it far too light.", "These masses can depend strongly on the U, and with the same U two codes differed by a quarter in one of our tests. Real carriers in such a crystal may hop as small polarons, which are left out.", "Coordinates of k are in the reciprocal axes of the conventional cell.", "The remaining notes are on the crystal's structure and ground state.", "In our tests on five chlorides and bromides, the gap in r²SCAN with a U was up to 1.5 eV too narrow. We have tested no fluoride, whose gap may be several eV too narrow.", "r²SCAN+U can choose the wrong magnetic order, or give one to a crystal that really has none."], "caution": "Some of these results are doubtful; see the notes after them.", "values": {"electron_mass_mₑ": 2.9, "electron_masses_by_direction_mₑ": {"along b": 1.0, "along c": "over 50", "along a": "over 50"}, "electron_density_of_states_mass_mₑ": 7.8, "effective_density_of_conduction_states_at_300_K_per_cm3": 5.5e+20, "conduction_bottom_at": "Γ", "distance_to_the_next_conduction_band_of_its_spin_eV": 0.78, "hole_mass_mₑ": 13, "hole_masses_by_direction_mₑ": {"along a": 8.2, "along b": 18, "along c": 22}, "hole_density_of_states_mass_mₑ": 9.2, "effective_density_of_valence_states_at_300_K_per_cm3": 7e+20, "valence_top_at": "Γ", "distance_to_the_next_valence_band_of_its_spin_eV": 0.0}, "structure": {"cell": {"a": 7.445, "b": 7.322, "c": 10.491}, "sites": [["Cs", "4e", 0, 0.25, 0.6157], ["Co", "4c", 0.25, 0.25, 0.25], ["Rh", "4a", 0, 0, 0], ["F", "4e", 0, 0.25, 0.3174], ["F", "4e", 0, 0.25, 0.9255], ["F", "16j", 0.1958, 0.0465, 0.1231]], "relaxed_in": "r²SCAN+U (U = 2.3 eV on Co)", "starting_structure": "a guess, made by putting other elements into another crystal's structure, and relaxing or resizing it with learned potentials"}, "ground_state": {"method": "r²SCAN+U", "program": "dft", "energy_above_hull_meV_per_atom": 0, "magnetic_order": "antiferromagnetic"}, "notes_on_the_results": {"notes": ["Electrons, whose edge lies at Γ: 1.01 mₑ along b, 60 along c and 66 along a, with a harmonic mean of 2.94. Their density-of-states mass, with all bands and valleys, is 7.82 mₑ. At the edge's own wavevector, the next band of its spin lies 0.88 eV higher. Among the states within 0.1 eV of the edge, that vertical distance falls to about 0.78 eV.", "HSE06 puts the valence top at zone-boundary point k = (0, 0, 1), so the holes' masses may differ from these."], "on_the_method": {"known_error": "We have no test on magnets or on bands as narrow as its holes', whose masses depend strongly on the functional and the U, and whose real carriers often hop as small polarons."}}, "run_times": {"this_property": ["r²SCAN+U single point with band energies, 5 runs (18 atoms, 5×5×5 k-mesh, spin-polarised): from 20 s (bands at 57 k-points) to 61 s (bands at 286 k-points) on 16 vCPUs (Intel Xeon), summing to 3.6 min.", "BoltzTraP2, band interpolation and Boltzmann transport (18 atoms, 12 bands, 564 irreducible k-points): 8 s on 4 vCPUs (Intel Xeon).", "Together these used 59 vCPU-minutes."]}}